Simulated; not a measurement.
{"formula": "LiCaCrF6", "space_group": "P-31c", "property": "lattice thermal conductivity", "of": {"temperature_K": 600}, "method": {"name": "the phonons' Boltzmann equation with three-phonon, four-phonon and isotope scattering but none by spins, and wave-like tunnelling between branches, on forces from r²SCAN+U", "program": "The DFT code, phono3py 4.13 and FourPhonon 1.3, with our own scripts for the force constants", "known_error": "In our tests near 300 K, some in PBEsol, crystals that were too anharmonic for this method or had imaginary modes came out at 0.3 to 4 times the measured value."}, "notes": ["The crystal is taken as perfectly ordered, and any mixing of its elements on one kind of site, as in a solid solution, would usually lower the conductivity, and greatly if their masses differ widely.", "The forces are those of the ferromagnetic state that was calculated, at 0 K. Heat that the spins carry is left out, and so is their scattering of phonons. That scattering would lower the lattice's part, above all where the spins are disordered. In our test at 300 K, MnF₂, MnO and MnTe, and NiO and Fe₂O₃ with a U, came out at 0.7 to 1.4 times their measured conductivities, but Cr₂O₃ at 3.4 times.", "Wavevectors q are in the reciprocal axes of the conventional cell.", "The remaining notes are on the crystal's structure and ground state.", "In our tests on five chlorides and bromides, the gap in r²SCAN with a U was up to 1.5 eV too narrow. We have tested no fluoride, whose gap may be several eV too narrow.", "r²SCAN+U can choose the wrong magnetic order, or give one to a crystal that really has none."], "caution": "Some of these results are doubtful; see the notes after them.", "structure": {"cell": {"a": 5.085, "c": 9.791}, "sites": [["Li", "2c", "1/3", "2/3", 0.25], ["Ca", "2b", 0, 0, 0], ["Cr", "2d", "2/3", "1/3", 0.25], ["F", "12i", 0.0147, 0.3633, 0.6404]], "relaxed_in": "r²SCAN+U (U = 1 eV on Cr)", "starting_structure": "a calculated one from the Materials Project"}, "values": {"conductivity_W_per_m_K": null}, "ground_state": {"method": "r²SCAN+U", "program": "dft", "energy_above_hull_meV_per_atom": 0, "magnetic_order": "ferromagnetic", "kind_of_order_is_decided_in_this_method": false}, "notes_on_the_results": {"notes": ["The conductivity isn't settled, since at 600 K the calculated widths of its phonons are on average 9.4% of their frequencies, and we trust this perturbation theory only up to 8%. The fitted force constants give no imaginary phonon.", "The solution itself came to 2.30 W/(m K), as a mean over directions. That and the figures below may be far off, and count as no values. In our tests, crystals that were too anharmonic mostly came out at 0.4 to 0.9 times their measured conductivities, but CuI at 4 times. The force constants were fitted to the forces in 78 randomly displaced supercells, with Born charges found by perturbation theory with PBEsol+U, on the crystal as relaxed in that, with a U of 2.8 eV on Cr.", "By direction, the solution came to 2.29 W/(m K) in the plane of a and b, and 2.30 along c.", "The heat capacity is 3.23 MJ/(m³ K). In displacements as large as classical thermal motion's, the cubic forces are 27% of the harmonic ones. The strongest bonds set that figure, which says little of a loosely held atom. Over all the modes, most of which carry little heat, the phonons' widths are on average 9.4% of their frequencies. Four-phonon collisions make 15% of the scattering of those that carry the heat.", "Half of the heat is carried by phonons below 65 cm⁻¹, and nine tenths below 210, in a spectrum that reaches 641 and whose widest gap runs from 418 to 453. Half is carried by free paths of over 7.7 nm, in modes that hold 0.91% of the heat capacity. Half is carried by phonons that are faster than 3.0 km/s, and half by those that live longer than 2.1 ps. These medians follow whichever modes still carry the heat, so more scattering can raise them.", "By frequency, in steps of 50 cm⁻¹ from zero, the shares of the heat are 36, 35, 10, 9, 4, 1 and 1%, with 4% above 350. By branch, counted from the lowest at each wavevector, the first 6 carry 23, 22, 19, 5, 4 and 2%, and the other 48 together 25%.", "These are the 8 modes with the largest shares of the heat on this mesh of 405 wavevectors, each with its number of equivalent wavevectors, its frequency, speed and lifetime, and their joint share: branch 1 at q = (1/9, 0, 1/5), ×12, 30 cm⁻¹, 3.1 km/s, 13 ps, 6.9%; branch 2 at q = (1/9, 0, 1/5), ×12, 36 cm⁻¹, 4.1 km/s, 5.7 ps, 5.5%; branch 3 at q = (1/9, 0, 0), ×6, 49 cm⁻¹, 5.6 km/s, 4.0 ps, 4.5%; branch 3 at q = (1/9, 0, 1/5), ×12, 65 cm⁻¹, 5.5 km/s, 2.5 ps, 4.2%; branch 2 at q = (1/9, 0, 0), ×6, 35 cm⁻¹, 4.0 km/s, 6.6 ps, 3.7%; branch 3 at q = (0, 0, 1/5), ×2, 37 cm⁻¹, 5.2 km/s, 13 ps, 3.5%; branch 1 at q = (1/9, 0, 0), ×6, 23 cm⁻¹, 2.6 km/s, 12 ps, 2.9%; branch 2 at q = (1/9, 0, 2/5), ×12, 58 cm⁻¹, 4.0 km/s, 2.7 ps, 2.0%. The modes nearest Γ also stand for the longer waves that the mesh misses, so their shares, and those of the lowest frequencies, depend on the mesh. The four-phonon rates are sampled at random, so the lifetime and share of a mode that is scattered mostly that way can be far off.", "It would be 13% higher without four-phonon scattering, the same with one isotope of each element, and the same by relaxation times. Tunnelling between modes gives 33% of it, or 0.77 W/(m K), which is left out of the shares of the heat above. Our own correction for the longest sound waves, which phono3py's mesh samples poorly, gives 9% of the conductivity. In grains of 100 nm, whose walls scatter every phonon, it is 2.10 W/(m K), or 91% as much. That includes 0.77 W/(m K) of tunnelling, which was calculated again with the walls' scattering added to the modes' widths. Of the heat in those grains, tunnelling aside, half is carried below 73 cm⁻¹ and nine tenths below 223, and the lowest three branches carry 60%. Tunnelling isn't calculated again for the mean values without four-phonon scattering and with one isotope of each element, but is held at 0.77 W/(m K).", "By the fitted force constants, the lowest optical mode at Γ is 94 cm⁻¹, moving the atoms mostly perpendicular to c, with 70% of its kinetic energy on F and 27% on Cr; and the lowest mode of the waves that double the cell, at A, is 62 cm⁻¹, moving the atoms mostly perpendicular to c, with 59% of its kinetic energy on F, 25% on Cr and 13% on Ca. A mode can be low because its atoms are heavy, so these shares needn't show which atom is held most loosely.", "At 600 K its phonons are strongly damped. Heat then also shifts their frequencies, which is left out, and can change the value by a third or more.", "A separate calculation of its harmonic spectrum, by frozen waves, found no imaginary mode at its own wavevectors.", "The remaining notes are on the crystal's structure and ground state.", "The magnetic order is undecided, since the lowest states are too close to rank with confidence.", "The gap depends on the order: in r²SCAN+U and on the same k-points, another state, with opposed spins and no net moment, has a gap that is 0.06 eV wider."]}, "run_times": {"this_property": ["Drawing of randomly displaced supercells: 2 s on 4 vCPUs (AMD EPYC).", "r²SCAN+U single point, 82 runs (spin-polarised): from 10 s (54 atoms, 6 k-points) to 44 s (90 atoms, 2×2×2 k-mesh) on 16 vCPUs, summing to 29 min.", "PBEsol+U single point, 2 runs (18 atoms, spin-polarised): 13 s (48 k-points) and 27 s (256 k-points) on 4 vCPUs (AMD EPYC).", "PBEsol+U relaxation (18 atoms, 48 k-points, spin-polarised, 5 steps): 18 s on 4 vCPUs (AMD EPYC).", "PBEsol+U single point with band energies, 3 runs (18 atoms, 256 k-points, spin-polarised): from 12 s (bands at 12 k-points) to 15 s (bands at 45 k-points) on 16 vCPUs (AMD EPYC), summing to 42 s.", "PBEsol+U DFPT permittivity and Born charges with their ground state (18 atoms, 48 k-points, further k-points of its own for the field's response, spin-polarised): 19 s on 16 vCPUs (AMD EPYC).", "phono3py and FourPhonon, phonon Boltzmann transport with three-phonon scattering and randomly sampled four-phonon processes, after a fit of force constants to given forces (18 atoms, 405 three-phonon q-points): 3.8 min on 16 vCPUs (AMD EPYC).", "Together these used 9.2 vCPU-hours."]}}